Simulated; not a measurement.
{"formula": "CaRhIrO6", "space_group": "P-31c", "property": "Bader charges", "method": {"name": "r²SCAN, with Bader's analysis of the density", "program": "our DFT code", "known_error": "In our tests on over 100 crystals, our DFT code's and VASP's mean charges of an element differed by 0.01 e in the median, and by about 0.3 e at most, in perchlorates, where our DFT code's match a calculation with all the electrons."}, "notes": ["A Bader charge is not an oxidation state: in a salt it's usually smaller, and in an alloy it also counts how the atoms share the space.", "Our own script averages the atoms' charges, and gives any maximum of the density on a bond between two like atoms of a non-metal or metalloid to those atoms.", "The values leave out spin–orbit coupling.", "The remaining notes are on the crystal's structure and ground state.", "The magnetic orders were compared without spin–orbit coupling, which is strong on Rh and Ir, and can change which is lowest.", "r²SCAN can choose the wrong magnetic order, or give one to a crystal that really has none."], "caution": "The crystal's structure or ground state is in some doubt; see the notes after the results.", "structure": {"cell": {"a": 5.173, "c": 9.9}, "sites": [["Ca", "2b", 0, 0, 0], ["Rh", "2c", "1/3", "2/3", 0.25], ["Ir", "2d", "2/3", "1/3", 0.25], ["O", "12i", 0.0049, 0.3684, 0.644]], "relaxed_in": "r²SCAN", "starting_structure": "a calculated one from the Alexandria database"}, "values": {"mean_charges_e": {"Ca": 1.67, "Rh": 1.71, "Ir": 2.19, "O": -0.93}, "mean_basin_volumes_Å3": {"Ca": 12.3, "Rh": 10.8, "Ir": 11.0, "O": 13.4}}, "ground_state": {"method": "r²SCAN", "program": "our DFT code", "energy_above_hull_meV_per_atom": 38, "magnetic_order": "antiferromagnetic", "kind_of_order_is_decided_in_this_method": false}, "notes_on_the_results": {"notes": ["The remaining notes are on the crystal's structure and ground state.", "The magnetic order is undecided, since the states that were compared may fill their orbitals differently.", "In its magnetic order, a distortion strains the crystal by up to 1.1% and shifts atoms by up to 0.02 Å, which is averaged out in the structure that is given.", "The ground state's band edges weren't searched for again with spin–orbit coupling, so its gap with that may be too wide.", "Without a U, the gap in r²SCAN of a compound with moments on an open d shell can be several times too narrow."]}, "run_times": {"this_property": ["Our DFT code, r²SCAN single point with Bader charges (36 atoms, 90 k-points, spin-polarised): 54 s on 16 vCPUs (AMD EPYC)."]}}